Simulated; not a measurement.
{"formula": "Ce2Zn6Ge3", "space_group": "P-62m", "property": "vacancy", "of": {"defect": "Ge vacancy", "charge": 0}, "method": {"name": "r²SCAN supercell, relaxed in a fixed cell", "program": "dft", "known_error": "In 25 pure metals the vacancy's energy was 0.3 eV from the measured one on average and up to 1.1 eV off; no alloy or metallic compound was checked, and of magnetic compounds only two oxides, whose O vacancies were 0.3 and 0.9 eV too high."}, "notes": ["The remaining notes are on the crystal's structure and ground state.", "r²SCAN leaves the 4f electron of trivalent Ce at the Fermi level, which can make an insulator a metal. A partly filled 4f shell has several states in r²SCAN, and a calculation can end in one that is up to 0.1 eV per atom above the lowest.", "r²SCAN can give a metal moments that are too large, or that the real one lacks, and can choose the wrong order."], "caution": "Some of these results are doubtful; see the notes after them.", "structure": {"cell": {"a": 7.628, "c": 4.102}, "sites": [["Ce", "2c", "1/3", "2/3", 0], ["Zn", "3f", 0.1884, 0, 0], ["Zn", "3g", 0.7127, 0, 0.5], ["Ge", "3g", 0.3802, 0, 0.5]], "relaxed_in": "r²SCAN", "starting_structure": "a measured one from the Crystallography Open Database"}, "values": {"formation_energy_with_its_atom_put_in_its_element_eV": null, "element_as": null, "change_of_net_moment_muB": null}, "ground_state": {"method": "r²SCAN", "program": "dft", "energy_above_hull_meV_per_atom": 0, "magnetic_order": "antiferromagnetic", "kind_of_order_is_decided_in_this_method": false}, "notes_on_the_results": {"notes": ["Those differ slightly, which adds to the error of any difference between the runs, and can by itself fail a check.", "Its energy isn't settled. The relaxation of its likeliest form didn't finish, and that may lie lower than the rest. In a supercell of 88 atoms that repeats every 11.2 Å, the calculation gave 1.97 eV for the vacancy on Ge, against Ge (space group Fd-3m). A lone vacancy's energy in this crystal may be very different, so nothing here counts as a value. A learned potential (PET-OMat) gave DFT its first guess.", "The remaining notes are on the crystal's structure and ground state.", "The magnetic order is undecided, since the states that were compared may fill their orbitals differently.", "In its magnetic order, a distortion strains the crystal by up to 0.2%, which is averaged out in the structure that is given."]}, "run_times": {"this_property": ["The learned potential PET-OMat, relaxations of a supercell with a vacancy (87 atoms, 2 defect positions): 92 s on 16 vCPUs (AMD EPYC).", "r²SCAN relaxation in a fixed cell, with its SCF unconverged (87 atoms, 8 k-points, spin-polarised): 60 min on 16 vCPUs (Intel Xeon).", "r²SCAN relaxation in a fixed cell, unfinished (87 atoms, 8 k-points, spin-polarised): 5.0 h on 32 vCPUs (Intel Xeon).", "r²SCAN relaxation in a fixed cell, 2 runs (8 k-points, spin-polarised): 11 min (88 atoms, 4 steps) and 16 min (87 atoms, 5 steps) on 16 vCPUs (Intel Xeon).", "r²SCAN single point (22 atoms, 384 k-points, spin-polarised): 14 min on 16 vCPUs (Intel Xeon).", "r²SCAN single point (22 atoms, 32 k-points, spin-polarised): 7.7 min on 4 vCPUs (Intel Xeon).", "r²SCAN single point (87 atoms, 8 k-points, spin-polarised): 10 min on 16 vCPUs (Intel Xeon).", "r²SCAN single point (87 atoms, 96 k-points, spin-polarised): 59 min on 32 vCPUs (Intel Xeon).", "Together these used 222 vCPU-hours.", "Its runs, timed or not, include those on the perfect crystal, but not any shared ones behind its element's energy."]}}